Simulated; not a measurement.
{"formula": "CdO", "space_group": "P6_3/mmc", "property": "band gap under pressure", "method": {"name": "r²SCAN, from cells of slightly less and more volume with the shape and atoms relaxed, at 0 K", "program": "dft", "known_error": "In our tests of r²SCAN on nine mostly stiff crystals without moments, the gap's dE/d ln V was on average 1.0 eV from the measured one and its dE/dP 7 meV per GPa, though a soft crystal's error per GPa can be many times that."}, "notes": ["The remaining notes are on the crystal's structure and ground state.", "The gap of an oxide of Zn, Cd, In or tetravalent Sn in r²SCAN is often half the real one."], "caution": "Some of these results are doubtful; see the notes after them.", "structure": {"cell": {"a": 3.866, "c": 4.733}, "sites": [["Cd", "2c", "1/3", "2/3", 0.25], ["O", "2d", "1/3", "2/3", 0.75]], "relaxed_in": "r²SCAN", "starting_structure": "a calculated one from the Open Quantum Materials Database"}, "values": {"gap_slope_with_pressure_meV_per_GPa": 6.6, "gap_slope_with_log_volume_eV": -0.79, "least_direct_gap_slope_with_log_volume_eV": -0.84, "hydrostatic_bulk_modulus_GPa": 120}, "measured": ["Measured on CdO (Fm-3m): bulk modulus 140 GPa.", "Measured on CdO (monteponite, Fm-3m): bulk modulus 148 GPa (isothermal).", "Measured on CdO (halite, Fm-3m): bulk modulus 148 GPa (static compression)."], "ground_state": {"method": "r²SCAN", "program": "dft", "energy_above_hull_meV_per_atom": 48, "band_gap_eV": 0.17, "magnetic_order": "none"}, "notes_on_the_results": {"notes": ["With 1% less and more volume (steps of 0.01 in ln V), and the shape and atoms relaxed, the pressure changes by +1.23 and −1.17 GPa, which is a bulk modulus of 120 GPa. Each 1% of volume changes a by 0.34% and c by 0.31%.", "The r²SCAN gap changes by +8 meV when squeezed and by −8 meV when stretched, so dE/d ln V is −0.79 eV and dE/dP is 6.6 meV per GPa.", "The least direct gap changes by +8 meV when squeezed and by −9 meV when stretched, so its dE/d ln V is −0.84 eV and its dE/dP is 7.0 meV per GPa.", "A slope of under 1 eV in the volume is within the method's error, so even its sign is unsure.", "The remaining notes are on the crystal's structure and ground state.", "The crystal lies 48 meV per atom above another structure of this formula, a measured one (COD 9006671) in space group Fm-3m."]}, "run_times": {"this_property": ["r²SCAN relaxation in a fixed cell, 5 runs (4 atoms, 800 k-points, 1 step): 8 to 9 s each on 4 vCPUs (AMD EPYC), summing to 41 s.", "r²SCAN single point with band energies, 3 runs (4 atoms, 448 k-points): from 6 s (bands at 178 k-points) to 7 s (bands at 164 k-points) on 4 vCPUs (AMD EPYC), summing to 19 s.", "Together these used 4.0 vCPU-minutes."]}}